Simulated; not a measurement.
{"material": "amorphous Ge₁₇S₈₃", "nominal_atomic_percent": {"Ge": 17.0, "S": 83.0}, "how_its_cells_were_made": "A learned potential (a NEP) cooled 6 melts of about 100 atoms (starting temperature 1200 K) at 0.7 K/ps, under 0.3 GPa, and another, PET-MAD, annealed them. VASP, in r²SCAN+rVV10 without spin, then relaxed each glass's atoms and volume at 0 K. The melts were cooled under a load, which was chosen to bring six trial glasses near their measured densities. So fast a quench leaves more disorder than a real glass has, and the composition may really crystallise or unmix.", "cell": "Number 5 of 6. One cell's values scatter about the glass's.", "atoms_in_the_cell": {"Ge": 17, "S": 83}, "structure": {"method": "A learned potential's quench, last relaxed in r²SCAN+rVV10 by our DFT code.", "cubic_cell_side_angstrom": 14.071, "positions_angstrom": {"Ge": [[4.77, 11.5, 11.32], [8.82, 9.26, 11.29], [10.14, 2.14, 0.83], [4.89, 5.55, 5.4], [5.29, 13.41, 14.03], [6.31, 12.44, 3.16], [0.19, 10.01, 5.26], [11.34, 10.86, 13.36], [4.62, 6.34, 0.7], [9.79, 7.55, 5.42], [2.9, 11.23, 3.68], [6.47, 3.03, 9.69], [4.43, 4.95, 11.77], [4.81, 8.39, 3.46], [12.27, 6.73, 2.93], [7.48, 1.22, 1.67], [10.23, 8.29, 8.26]], "S": [[5.12, 11.01, 8.05], [3.77, 11.89, 9.33], [4.31, 12.92, 4.0], [14.06, 8.87, 12.97], [10.62, 1.74, 5.8], [8.92, 0.38, 0.18], [6.45, 11.87, 1.03], [2.98, 3.23, 11.64], [5.44, 1.39, 0.78], [6.13, 7.35, 1.99], [3.11, 13.01, 13.88], [0.26, 13.41, 9.15], [6.14, 13.13, 11.98], [8.51, 3.16, 2.0], [10.6, 8.87, 12.59], [13.04, 11.06, 6.84], [13.47, 9.61, 8.31], [11.01, 3.62, 13.44], [11.54, 14.05, 6.31], [4.29, 1.65, 11.55], [5.95, 9.58, 4.97], [3.81, 7.89, 13.4], [6.83, 6.21, 6.35], [2.32, 10.51, 5.7], [3.3, 11.16, 13.0], [5.76, 4.87, 13.57], [3.46, 9.65, 2.22], [8.07, 6.33, 4.66], [8.95, 1.12, 10.94], [1.97, 6.72, 8.43], [11.94, 1.31, 1.92], [10.61, 11.78, 4.22], [3.65, 4.35, 6.88], [5.41, 4.22, 3.65], [8.75, 7.62, 9.79], [13.56, 10.69, 13.79], [12.1, 0.09, 12.58], [11.78, 9.45, 9.42], [4.87, 1.49, 9.57], [9.23, 11.91, 8.76], [11.28, 4.81, 3.52], [12.21, 13.05, 4.64], [3.53, 7.21, 4.85], [1.9, 5.39, 6.81], [12.98, 2.96, 13.49], [9.85, 12.37, 2.4], [0.42, 5.03, 10.86], [13.52, 3.35, 10.15], [0.2, 6.49, 9.41], [0.43, 2.53, 8.54], [1.03, 12.15, 2.85], [7.48, 2.73, 7.72], [12.84, 3.74, 4.4], [8.0, 2.82, 11.35], [13.87, 7.82, 5.61], [1.6, 0.91, 9.0], [3.58, 3.84, 2.82], [12.0, 3.24, 6.17], [5.72, 5.14, 9.96], [7.72, 13.2, 8.29], [12.62, 6.48, 0.72], [13.86, 10.52, 3.11], [9.96, 10.78, 1.09], [10.39, 1.65, 9.3], [7.39, 0.25, 3.68], [0.59, 12.64, 11.05], [13.31, 2.78, 1.42], [5.65, 9.45, 10.95], [10.38, 3.59, 9.16], [2.87, 5.52, 1.82], [6.26, 12.4, 7.06], [11.26, 12.53, 11.78], [7.39, 10.62, 3.96], [0.32, 7.51, 0.37], [6.93, 9.09, 12.51], [8.83, 4.23, 7.72], [2.99, 6.67, 11.95], [0.25, 7.03, 3.77], [10.78, 8.28, 3.54], [0.19, 14.01, 12.44], [9.2, 9.35, 6.58], [10.97, 6.55, 7.07], [8.63, 11.4, 10.69]]}}, "density": {"method": "The volume that VASP's r²SCAN+rVV10 gave after the learned potential's quench.", "known_error": "It was about 4% under the measured density in 32 chalcogenide glasses and films.", "g_per_cm3": 2.32}, "thermal_conductivity": {"method": "Calculated by the harmonic theory of Allen and Feldman, in r²SCAN+rVV10 without spin, by our plane-wave PAW DFT code. That relaxed the cell's atoms again at its volume, to 0.003 eV/Å, and found its force constants by perturbation theory, at 300 eV and Γ. They were interpolated to 4×4×4 wavevectors, with the long-ranged forces of the Born charges. A mode's diffusivity sums its couplings to the others by the heat flux, and we gave that sum's delta function a Gaussian's standard deviation of 0.63 meV, which is four spacings of the lower half of the modes. The modes have Bose–Einstein statistics, and the structure is frozen at every temperature. Anharmonicity, the long free paths of sound waves, any electrons' heat and a film's interfaces are left out.", "known_error": "It usually reads low, and it failed its check on changes. For about 35 chalcogenide glasses and films at room temperature, it gave a median of about 0.75 of the measured value, and 0.6 to 1.15 for eight in ten. Most bulk selenides read about 0.7, as did Ge₂Sb₂Te₅, the best-measured film, while one laboratory's films and two Te-rich glasses mostly read high. It followed the changes among bulk Ge–Ga–Se glasses, but among like tellurides it did worse than assuming none. Other temperatures are unchecked, and many such glasses soften or crystallise below 600 K.", "cautions": ["Some of these results are doubtful; see the notes after them."], "at_300_k_w_per_m_k": 0.166, "along_x_y_and_z_at_300_k_w_per_m_k": [0.156, 0.152, 0.189], "by_temperature_w_per_m_k": {"100 K": 0.14, "150 K": 0.153, "200 K": 0.16, "250 K": 0.163, "300 K": 0.166, "400 K": 0.168, "500 K": 0.169, "600 K": 0.17}, "notes_on_the_results": {"cautions": ["In this cell, some interpolated modes away from Γ are imaginary, and are left out."]}}, "dielectric_response": {"method": "Perturbation theory in r²SCAN+rVV10 by our DFT code, on one shifted k-point, with the ions' part from the harmonic modes at Γ. One soft mode can dominate that part in a cell.", "known_error": "These weren't checked against measurements, and defect levels in a quenched cell's gap can inflate them. In 99 chalcogenide cells the electronic constant was a median 6% above that of a method in VASP, and the static one 9%.", "electronic_dielectric_constant": 4.42, "static_dielectric_constant": 5.31, "mean_born_charges_e": {"Ge": 2.38, "S": -0.49}}, "run_times": ["r²SCAN+rVV10 relaxation, perturbation theory with a field and Allen–Feldman sums in our DFT code (100 atoms): 509 s on 16 vCPUs (AMD EPYC)."]}